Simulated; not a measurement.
{"formula": "ScZrIn2", "space_group": "P4/mmm", "property": "electric field gradients and quadrupole couplings", "method": {"name": "r²SCAN", "program": "dft", "known_error": "In our tests on 74 crystals, none a known magnet or with a U, 83 quadrupole couplings lay typically 10% from the measured ones, but small ones can be far off, and in four salts with nearly degenerate d orbitals Fe's Mössbauer splittings were mostly 1.6 to 3 times too large."}, "notes": ["The gradients are for atoms at rest. Vzz is the tensor's principal value of largest size. A coupling is the size of eQVzz/h, for the isotope's tabulated quadrupole moment Q (Stone, IAEA, INDC(NDS)-0833, 2021).", "Spin–orbit coupling is left out, which can move the gradients at and beside In. In our tests it moved some heavy elements' by next to nothing, and Bi's in Bi₂Se₃ by over half.", "The gradients are those of the magnetic state, whose order, uneven filling of the orbitals or slight distortion can give a site a gradient or an asymmetry that the structure's symmetry forbids. Where it makes a site's atoms differ, the largest is given. An NQR line leaves out the hyperfine field of that order, which would split it.", "The remaining notes are on the crystal's structure and ground state.", "r²SCAN can give a metal moments that are too large, or that the real one lacks, and can choose the wrong order."], "caution": "Some of these results are doubtful; see the notes after them.", "values": {"sites": {"Sc": {"Vzz_1e21_V_per_m2": 1.15, "asymmetry": 0.0, "isotope": "45Sc", "quadrupole_coupling_size_MHz": 6.13, "highest_NQR_line_MHz": 1.31}, "Zr": {"Vzz_1e21_V_per_m2": 5.12, "asymmetry": 0.0, "isotope": "91Zr", "quadrupole_coupling_size_MHz": 21.8, "highest_NQR_line_MHz": 6.54}, "In": {"Vzz_1e21_V_per_m2": -14.3, "asymmetry": 0.0, "Vzz_axis": "along c", "isotope": "115In", "quadrupole_coupling_size_MHz": 267, "highest_NQR_line_MHz": 44.5}}}, "structure": {"cell": {"a": 3.16, "c": 8.842}, "sites": [["Sc", "1a", 0, 0, 0], ["Zr", "1b", 0, 0, 0.5], ["In", "2h", 0.5, 0.5, 0.2495]], "relaxed_in": "r²SCAN", "starting_structure": "a calculated one from the Alexandria database"}, "ground_state": {"method": "r²SCAN", "program": "dft", "energy_above_hull_meV_per_atom": 2, "magnetic_order": "ferromagnetic", "kind_of_order_is_decided_in_this_method": false}, "notes_on_the_results": {"notes": ["By Löwdin's projections, In's p orbital along the axis of Vzz holds 1.00 electrons, and the two across it 0.74 each on average. These counts move charge from anions to cations, so they compare only between sites with like neighbours, and to about 0.03 electron. In our tests such counts followed large changes of a gradient, but not always those of about 10%.", "At Sc and Zr, a coarser mesh of k-points may change the gradient by up to a quarter, or by 0.04 × 10²¹ V/m² where it is small.", "The remaining notes are on the crystal's structure and ground state.", "The magnetic order is undecided, since the lowest states are too close to rank with confidence."]}, "run_times": {"this_property": ["r²SCAN single point with electric field gradients, 2 runs (4 atoms, spin-polarised): 16 s (4,332 k-points) and 53 s (11,250 k-points) on 16 vCPUs (AMD EPYC).", "r²SCAN single point (4 atoms, 2,700 k-points, spin-polarised): 68 s on 4 vCPUs (AMD EPYC).", "Together these used 23 vCPU-minutes."]}}